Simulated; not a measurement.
{"formula": "Ge4Se3S", "space_group": "Pmn2_1", "property": "Raman spectrum", "method": {"name": "harmonic modes at Γ, from force constants, Born charges and Raman tensors by perturbation theory in r²SCAN, with Placzek's formula for a powder's areas at 532 nm and 300 K, off resonance", "program": "The DFT code, with our own scripts for the modes, their symmetries and their areas", "known_error": "In our tests on 40 insulators, half of 110 measured Raman lines were met within 1.4%, and nine in ten within 7%; none of those crystals had an imaginary mode at Γ."}, "notes": ["Strongest means of largest area. Widths aren't calculated, and a narrow line may stand taller.", "A mode whose frequency is imaginary or zero has no Raman strength.", "Only a few kinds of bond are examined in naming a mode's motion, so it may also stretch others.", "A negative frequency is an imaginary one.", "Stability away from Γ wasn't calculated."], "caution": "Some of these results are doubtful; see the notes after them.", "structure": {"cell": {"a": 11.241, "b": 5.733, "c": 5.728}, "sites": [["Ge", "2a", 0, 0.2075, 0], ["Ge", "2a", 0, 0.7789, 0.5245], ["Ge", "4b", 0.2488, 0.7232, 0.0049], ["Se", "2a", 0, 0.2253, 0.4562], ["Se", "4b", 0.2499, 0.2704, 0.9542], ["S", "2a", 0, 0.7882, 0.9498]], "relaxed_in": "r²SCAN", "starting_structure": "a calculated one from the Alexandria database"}, "values": {"lines_allowed_by_symmetry": 45, "strongest_line_cm-1": null, "strongest_line_percent_of_area": null, "strongest_line_efficiency_1e-9_per_cm_per_sr": null, "total_efficiency_1e-9_per_cm_per_sr": null, "lines": [{"frequency_cm-1": -80, "symmetry": "B1", "area_percent_of_strongest": null, "kinetic_energy_and_motion": "Ge 58%, Se 22%, S 20%; stretches Ge–Se and Ge–S"}, {"frequency_cm-1": -46, "symmetry": "A2", "area_percent_of_strongest": null, "kinetic_energy_and_motion": "Ge 67%, S 19%; stretches Ge–S and Ge–Se"}, {"frequency_cm-1": 51, "symmetry": "B1", "area_percent_of_strongest": null, "kinetic_energy_and_motion": "Se 53%, Ge 47%"}, {"frequency_cm-1": 51, "symmetry": "A2", "area_percent_of_strongest": null, "kinetic_energy_and_motion": "Se 53%, Ge 47%"}, {"frequency_cm-1": 53, "symmetry": "A1", "area_percent_of_strongest": null, "kinetic_energy_and_motion": "Ge 52%, Se 41%"}, {"frequency_cm-1": 54, "symmetry": "B2", "area_percent_of_strongest": null, "kinetic_energy_and_motion": "Ge 58%, Se 32%"}, {"frequency_cm-1": 66, "symmetry": "A2", "area_percent_of_strongest": null, "kinetic_energy_and_motion": "Se 96%; stretches Ge–Se"}, {"frequency_cm-1": 70, "symmetry": "A1", "area_percent_of_strongest": null, "kinetic_energy_and_motion": "Ge 59%, Se 31%"}, {"frequency_cm-1": 73, "symmetry": "A2", "area_percent_of_strongest": null, "kinetic_energy_and_motion": "Ge 97%; stretches Ge–Se"}, {"frequency_cm-1": 75, "symmetry": "B2", "area_percent_of_strongest": null, "kinetic_energy_and_motion": "Ge 50%, Se 47%"}, {"frequency_cm-1": 76, "symmetry": "A1", "area_percent_of_strongest": null, "kinetic_energy_and_motion": "Ge 56%, Se 40%"}, {"frequency_cm-1": 78, "symmetry": "A2", "area_percent_of_strongest": null, "kinetic_energy_and_motion": "Se 60%, Ge 28%"}, {"frequency_cm-1": 83, "symmetry": "B2", "area_percent_of_strongest": null, "kinetic_energy_and_motion": "Ge 56%, Se 36%"}, {"frequency_cm-1": 83, "symmetry": "B1", "area_percent_of_strongest": null, "kinetic_energy_and_motion": "Se 59%, Ge 41%; stretches Ge–Se"}, {"frequency_cm-1": 85, "symmetry": "A2", "area_percent_of_strongest": null, "kinetic_energy_and_motion": "Se 57%, Ge 40%"}, {"frequency_cm-1": 88, "symmetry": "A1", "area_percent_of_strongest": null, "kinetic_energy_and_motion": "Ge 97%"}, {"frequency_cm-1": 90, "symmetry": "B2", "area_percent_of_strongest": null, "kinetic_energy_and_motion": "Ge 58%, Se 38%"}, {"frequency_cm-1": 91, "symmetry": "A2", "area_percent_of_strongest": null, "kinetic_energy_and_motion": "Ge 74%; stretches Ge–Se"}, {"frequency_cm-1": 97, "symmetry": "B2", "area_percent_of_strongest": null, "kinetic_energy_and_motion": "Ge 73%, Se 18%"}, {"frequency_cm-1": 97, "symmetry": "B1", "area_percent_of_strongest": null, "kinetic_energy_and_motion": "Ge 62%, Se 37%"}, {"frequency_cm-1": 101, "symmetry": "A1", "area_percent_of_strongest": null, "kinetic_energy_and_motion": "Ge 72%, Se 23%"}, {"frequency_cm-1": 103, "symmetry": "B1", "area_percent_of_strongest": null, "kinetic_energy_and_motion": "Ge 54%, Se 44%"}, {"frequency_cm-1": 105, "symmetry": "A1", "area_percent_of_strongest": null, "kinetic_energy_and_motion": "Se 69%, Ge 29%; stretches Ge–Se"}, {"frequency_cm-1": 108, "symmetry": "B1", "area_percent_of_strongest": null, "kinetic_energy_and_motion": "Ge 66%, Se 34%; stretches Ge–Se"}, {"frequency_cm-1": 117, "symmetry": "A1", "area_percent_of_strongest": null, "kinetic_energy_and_motion": "Ge 64%, Se 22%"}, {"frequency_cm-1": 118, "symmetry": "A2", "area_percent_of_strongest": null, "kinetic_energy_and_motion": "Ge 49%, Se 45%; stretches Ge–Se"}, {"frequency_cm-1": 121, "symmetry": "B2", "area_percent_of_strongest": null, "kinetic_energy_and_motion": "Ge 60%, Se 32%"}, {"frequency_cm-1": 128, "symmetry": "A1", "area_percent_of_strongest": null, "kinetic_energy_and_motion": "Se 97%; stretches Ge–Se"}, {"frequency_cm-1": 139, "symmetry": "A1", "area_percent_of_strongest": null, "kinetic_energy_and_motion": "Ge 47%, Se 47%; stretches Ge–Se"}, {"frequency_cm-1": 142, "symmetry": "B2", "area_percent_of_strongest": null, "kinetic_energy_and_motion": "Se 67%, Ge 33%; stretches Ge–Se"}, {"frequency_cm-1": 144, "symmetry": "B2", "area_percent_of_strongest": null, "kinetic_energy_and_motion": "Ge 50%, Se 49%; stretches Ge–Se"}, {"frequency_cm-1": 145, "symmetry": "B1", "area_percent_of_strongest": null, "kinetic_energy_and_motion": "Se 40%, Ge 40%, S 19%; stretches Ge–Se"}, {"frequency_cm-1": 146, "symmetry": "A1", "area_percent_of_strongest": null, "kinetic_energy_and_motion": "Ge 59%, Se 40%; stretches Ge–Se"}, {"frequency_cm-1": 148, "symmetry": "B2", "area_percent_of_strongest": null, "kinetic_energy_and_motion": "Se 52%, Ge 45%; stretches Ge–Se"}, {"frequency_cm-1": 154, "symmetry": "B2", "area_percent_of_strongest": null, "kinetic_energy_and_motion": "Ge 59%, Se 37%; stretches Ge–Se"}, {"frequency_cm-1": 155, "symmetry": "A1", "area_percent_of_strongest": null, "kinetic_energy_and_motion": "Ge 59%, Se 40%; stretches Ge–Se"}, {"frequency_cm-1": 157, "symmetry": "A2", "area_percent_of_strongest": null, "kinetic_energy_and_motion": "Ge 56%, Se 40%; stretches Ge–Se"}, {"frequency_cm-1": 158, "symmetry": "B1", "area_percent_of_strongest": null, "kinetic_energy_and_motion": "Ge 50%, Se 34%, S 16%; stretches Ge–Se"}, {"frequency_cm-1": 165, "symmetry": "B2", "area_percent_of_strongest": null, "kinetic_energy_and_motion": "Ge 55%, Se 44%; stretches Ge–Se"}, {"frequency_cm-1": 170, "symmetry": "B1", "area_percent_of_strongest": null, "kinetic_energy_and_motion": "S 35%, Se 34%, Ge 31%; stretches Ge–Se"}, {"frequency_cm-1": 179, "symmetry": "A2", "area_percent_of_strongest": null, "kinetic_energy_and_motion": "S 45%, Ge 36%, Se 19%"}, {"frequency_cm-1": 222, "symmetry": "A1", "area_percent_of_strongest": null, "kinetic_energy_and_motion": "S 74%, Ge 22%; stretches Ge–S"}, {"frequency_cm-1": 231, "symmetry": "B2", "area_percent_of_strongest": null, "kinetic_energy_and_motion": "S 75%, Ge 24%; stretches Ge–S"}, {"frequency_cm-1": 239, "symmetry": "A1", "area_percent_of_strongest": null, "kinetic_energy_and_motion": "S 70%, Ge 29%; stretches Ge–S"}, {"frequency_cm-1": 240, "symmetry": "B2", "area_percent_of_strongest": null, "kinetic_energy_and_motion": "S 69%, Ge 28%; stretches Ge–S"}], "optical_modes_by_where_symmetry_allows_them": {"Raman": "10A2", "Raman and infrared": "13A1 + 9B1 + 13B2"}, "mean_electronic_permittivity": 20.98}, "ground_state": {"method": "r²SCAN", "program": "dft", "energy_above_hull_meV_per_atom": 94, "magnetic_order": "none"}, "notes_on_the_results": {"notes": ["By the unsettled areas, the line of largest area above 50 cm⁻¹, at 146 cm⁻¹ and of symmetry A1, has an efficiency of 134273 × 10⁻⁹ per cm and steradian, and 17% of the area of all the transverse lines above 50 cm⁻¹. Together, they have 789704 × 10⁻⁹ per cm and steradian.", "The line at 105 cm⁻¹ is 92% as strong as the strongest, so a small error could make them change places.", "A spectrum might not resolve the strongest and the line at 145.4 cm⁻¹. As one line, they would have an efficiency of 174605 × 10⁻⁹ per cm and steradian, but only vibrations that symmetry makes equal count as one line here.", "No strongest line or area counts as a value, since the structure is unstable as calculated.", "In the vibration at 146 cm⁻¹, with the largest move of an atom taken as 0.1 Å, the first-order changes of length include −0.04 to +0.05 Å for Ge–S (2.42 to 2.84 Å long, and changing most at 2.42) and −0.02 to +0.15 Å for Ge–Se (2.57 to 2.85 Å long, and changing most at 2.62).", "For the three strongest lines by the unsettled areas, the sites with at least 15% of the kinetic energy are: Ge3 (30%), Se1 (22%), Se2 (18%) and Ge2 (16%) in the A1 line at 146 cm⁻¹; Se2 (66%) and Ge3 (22%) in the A1 line at 105 cm⁻¹; Se1 (45%) and Ge1 (32%) in the A1 line at 139 cm⁻¹. An element's sites are numbered in the structure's order.", "With a least direct gap of only 1.01 eV in r²SCAN, the Raman strengths are rough, and in our test a gap of 1.2 eV gave ZnO the wrong strongest line. They grow fast as a gap narrows, so any error in the gap shows in them, and a laser of 2.33 eV that is near the real gap, or above it, gives other strengths, by resonance.", "An imaginary frequency means that in r²SCAN the crystal would distort along that vibration. Moving the atoms along the vibration at 80i cm⁻¹ would lower the space group to Pc.", "Polar modes are given at their transverse frequencies, with only the Raman area that is scattered within about 15 cm⁻¹ of those. Their longitudinal and oblique waves scatter at other frequencies, up to 256 cm⁻¹, and are left out of the lines, the total and the shares.", "The remaining notes are on the crystal's structure and ground state.", "At its size, the gap in r²SCAN is typically 20 to 40% too narrow, by our tests, and can be under half the real one."]}, "run_times": {"this_property": ["r²SCAN DFPT Γ-point phonons, permittivity and Born charges with their ground state (16 atoms, 64 k-points, 512-point k-mesh for the density and further k-points of its own for the field's response): 12 min on 16 vCPUs (AMD EPYC).", "r²SCAN DFPT Raman tensors and χ⁽²⁾ with their ground state (16 atoms, 32 k-points, 726-point k-mesh for the density and further k-points of its own for the field's response): 44 min on 16 vCPUs (AMD EPYC).", "Together these used 15 vCPU-hours."]}}